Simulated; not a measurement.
{"film": "amorphous In₂O₃", "defect": "one added F", "method": "Plane-wave PAW DFT in our DFT code, at the one k-point (¼, ¼, ¼) and at the film's own fixed lattice. r²SCAN found the structures, with the middle of a smooth cutoff at 330 eV in the searches and then at 540 eV. HSE06, DD-PBE0 and HISS are single points at those structures, at 510 eV. DD-PBE0 has 1/ε∞ = 0.243 of exact exchange, by the film's calculated ε∞, and HISS is a double range-separated hybrid. An even number of electrons was relaxed without spin, and then tested for a lower magnetic state in r²SCAN, but not in the hybrids. \"HSE06, relaxed\" is no single point, but has each structure converged again in HSE06. At each charge DFT relaxed starting structures about the site. Where a first round of those gave a form of the wanted sort, with an even number of electrons, a learned potential proposed more. The lowest form of that sort was taken, which needn't be the lowest in the cell. Where hops were searched, it then settled, step by step, into any lower minimum that it reaches with its charge kept, either over less than 0.2 eV or, if that minimum is no hop away, by a way no higher than its lowest hop. The film wasn't annealed about it. Only the ion F⁻ was searched, between the film's atoms or in the place of an O that it pushes out. The first starts lay within about 3.5 Å of the chosen O, and were followed wherever they relaxed to. A formation energy has the Fermi level at the same method's conduction edge, counts F from ½F₂ at rest, and has Kumagai and Oba's correction for a charge's images. A site that has no such form, as one that traps nothing, has no value. Two sites that lead to one form count once. Each quantity is over the sites that have it in all the methods shown, if there are at least four, and a method that lacks over a fifth of its sites isn't shown. Any groups are by the metals about the defect's anion, or for a level or a filling about the O that was taken out.", "film's_making": "The film is modelled by 7 cubic, periodic and stoichiometric cells of 180 atoms, with no surface and no hydrogen of their own. A learned potential cooled each from a melt, at 30 K/ps from 1,900 to 700 K, at no pressure. Most compositions were cooled more slowly, but those like this one then tend to crystallise. 5 more of this film's cells were dropped for beginning to crystallise. r²SCAN relaxed the cells to zero pressure, though a cube keeps a shear stress of about 1 GPa, and aged them: it put a vacancy (neutral, and +2) or a proton at each O, or a hydride beside each metal atom, relaxed, undid that and relaxed again, and kept any form that was over 0.04 eV lower with no O–O or metal–metal bond. A wider search can still find lower ones. A sputtered or ALD film isn't made so, and its structure may differ.", "known_errors": {"levels": "At 30 sites of ten such defects in three compositions, r²SCAN's search was repeated with up to twice the starts and other random shakes. Of their 55 forms, 51 kept their energy within 0.05 eV. The other four differed by 0.3 to 0.5 eV (20 to 35% of r²SCAN's mean gap), two each way, so a search can miss a lower form. In cells four times as large, relaxed again in r²SCAN at the lower cutoff and with no new search, 55 formation energies moved by 0.13 eV, and 39 levels by 0.12 (root mean squares; both about 9% of that gap). Those of charged added O, of two holes and of two trapped electrons moved by up to 0.5. At the same structures, 16 r²SCAN levels differed in VASP by 0.04 eV, and 47 formation energies by 0.08 (root mean squares; 3 and 6% of that gap)."}, "lab_check": {"levels": "No energy or level of this defect in an amorphous film was compared with a measurement, so those and their trends with composition are unchecked. In crystals, the enthalpies of making ZnF₂ and GaF₃ from their metals' oxides and F₂, with O₂ given off, were compared with measured ones, at 298 K and with r²SCAN's harmonic modes. HSE06's were 2.5% off (0.05 eV for each F; a root mean square), within our bar of 0.2 eV, r²SCAN's and DD-PBE0's 3%, and HISS's 6%. HSE06's gap of amorphous InGaZnO₄ is 21% under measured ones, and DD-PBE0's and HISS's are 8 to 9% over."}, "density_g/cm³": 6.77, "sites": "14 in 7 cells, each an O that was chosen at random, apart from its cell's others", "of_which_are_in_a_lower_form_of_their_cell,_to_which_the_defect_led,_and_needn't_be_typical": 2, "of_which_had_their_hops_searched,_and_so_could_settle_lower": 14, "mean_gap_eV": {"r²SCAN": 1.04, "HSE06": 1.99, "DD-PBE0": 2.61, "HISS": 2.91, "HSE06, relaxed": 2.07}, "the formation energy at charge −1, in eV": {"sites": 12, "mean": {"r²SCAN": -2.91, "HSE06": -2.79, "DD-PBE0": -3.08, "HISS": -3.49, "HSE06, relaxed": -2.82}, "standard_deviation": {"r²SCAN": 0.25, "HSE06": 0.3, "DD-PBE0": 0.3, "HISS": 0.38, "HSE06, relaxed": 0.3}, "least": {"r²SCAN": -3.33, "HSE06": -3.3, "DD-PBE0": -3.58, "HISS": -4.16, "HSE06, relaxed": -3.32}, "most": {"r²SCAN": -2.55, "HSE06": -2.37, "DD-PBE0": -2.65, "HISS": -2.99, "HSE06, relaxed": -2.41}}}